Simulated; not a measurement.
{"material": "amorphous SiO₂/largely crystalline HfO₂ with an oxide layer of 75% Mo and 25% P", "family": "dipole layers between amorphous silica and largely crystalline hafnia", "design": {"dopant": "Mo", "codopant": "P", "share": 25}, "added_cations_1e14_per_cm2": {"Mo": 5.44, "P": 1.81}, "method": "Learned potentials made this structure. NEP89 quenched the two films, and PET-MAD relaxed them, and then, with every mass set to 25 u, melted the middle of the stack at 5000 K, held it at 3200 K for 4.5 ps, cooled it to 1400 K in 9 ps and then to 100 K, and relaxed it. r²SCAN at 500 eV (PAW, Γ point, dipole correction) then relaxed it for up to 12 steps, towards 0.12 eV/Å. Atoms tagged 0 stayed where the potentials put them, and those tagged 2 moved as one body. The undoped stacks' and crystalline oxides' values were calculated beforehand in the DFT code, with the same PAW files. A threshold shift is the vacuum step of a blank, which is the same stack with a layer of HfO₂, less this stack's. In trials with P alone, no chain of bonds joined the silica to the hafnia in 3 of 16 cells. The shift of such a cell is that of two separate faces with the oxide between them, and not of a bonded gate stack.", "check_against_measurements": "This method missed its check: for six elements, differences between mean shifts were 0.32 V off, where 0.25 was allowed and predicting no change gives 0.44. That supports a large change's direction, and not its size. The other quantities are unchecked. No measured shift was compared for Mo. No measured shift was compared for P.", "limits": "There is no silicon channel, gate metal or fixed charge, and the layer was put at the interface by hand. The potentials have no explicit long-range electrostatics. PET-MAD's energies favour large dipoles more than r²SCAN's do, so it probably exaggerates differences between layers. The slab's free faces can set its gap. The melt's height is fixed by an assumed volume for each oxide, which the added thickness mostly repeats.", "note": "This is one small glass. Its step scatters from glass to glass by 0.6 to 1.2 V, depending on the layer, so only the mean of many is a prediction. A state's shares are as the DFT code divides it among the atoms, and another division would give other shares.", "zero_of_the_shifts": "The blank only adds HfO₂ to HfO₂, which should shift nothing, yet its vacuum step lies 0.26 ± 0.05 V from that of the stack with no layer, for an unknown cause. So the zero of these shifts is unsure by about that much, and those from the blank were mostly more negative than the measured ones. This layer's mean shift is negative from the blank and positive from the stack with no layer, so the calculation doesn't show which way it moves a threshold.", "r2SCAN": {"vacuum_step_hafnia_less_silica_eV": -0.393, "slab_gap_eV": 2.086, "highest_filled_state_shares": {"O": 0.94, "Si": 0.0, "Hf": 0.05, "Mo": 0.01, "P": 0.0}, "lowest_empty_state_shares": {"O": 0.39, "Si": 0.01, "Hf": 0.01, "Mo": 0.59, "P": 0.0}, "threshold_shift_V": -1.234, "largest_force_left_eV_per_angstrom": 0.101, "dopants": {"Mo": {"effective_coordination_number": 3.9, "oxygen_bond_angstrom": 1.787, "share_of_its_oxygens_on_Si": 0.17, "share_of_its_oxygens_on_Hf": 0.5}, "P": {"effective_coordination_number": 3.87, "oxygen_bond_angstrom": 1.537, "share_of_its_oxygens_on_Si": 0.25, "share_of_its_oxygens_on_Hf": 0.5}}, "Si_O_Si_bridges": 45, "oxygens_on_one_Si": 6, "O_O_bonds": 0}, "structure_from_the_learned_potentials": {"cell_angstrom": [10.5, 10.5, 31.0], "elements": "O O O Si O Si Si Si O O O O O O Si O Si Si O O O O O O Si O Si O O Si Si Si O Si O O O Si Si O O O O O O O O Si O O O Si O Si O O O O O O Si O Si O Si O Si O Si O Si O O O O O O O Hf O O O O O O Hf Hf Hf O Hf O Hf O O Hf O O O O O O O O O O Hf O O Hf O O O O Hf O Hf Hf O O O O Hf O Hf O O Hf O O O Hf Hf O O Hf Hf Hf Hf O Hf Hf O O Hf O O Mo O O O Mo O O O O O Mo O Mo Mo O P O O O O O O P O O O O O Mo", "tags": "1010001111111110011110001100010101011111001110111010111000000010011100001121121121221222111112221212112112221122111122222121122111112122222122211111111111111111111111111111111", "positions_angstrom": [[3.953, 8.491, 10.533], [4.009, 0.845, 5.899], [0.608, 1.566, 12.913], [4.506, 9.771, 6.014], [3.148, 3.468, 6.366], [2.521, 4.906, 6.963], [2.989, 4.866, 9.847], [9.091, 2.984, 9.424], [7.427, 0.751, 11.462], [9.631, 5.503, 11.338], [9.202, 3.295, 12.691], [8.822, 10.453, 14.172], [1.516, 5.441, 10.153], [6.489, 7.04, 14.285], [5.928, 1.288, 11.888], [4.399, 2.02, 8.259], [7.486, 9.611, 6.205], [3.971, 1.986, 9.821], [4.86, 0.047, 12.202], [3.241, 0.585, 10.256], [7.739, 8.889, 12.256], [7.993, 0.663, 6.064], [10.472, 0.589, 6.449], [8.596, 8.468, 5.791], [7.565, 9.734, 10.87], [5.77, 7.071, 11.789], [9.773, 7.464, 6.347], [3.448, 8.718, 5.303], [9.188, 4.302, 8.476], [3.637, 9.896, 11.311], [3.411, 1.947, 6.962], [6.116, 6.074, 13.015], [0.634, 7.739, 5.458], [0.135, 2.851, 12.045], [2.069, 1.305, 7.62], [2.325, 9.4, 12.149], [0.643, 8.137, 10.356], [8.919, 9.056, 13.336], [0.748, 5.525, 11.576], [7.945, 3.549, 10.461], [2.666, 6.396, 6.255], [0.243, 10.16, 8.844], [8.744, 9.138, 9.949], [3.051, 3.281, 10.172], [1.133, 4.112, 12.303], [9.349, 5.873, 6.274], [6.186, 9.68, 10.002], [1.092, 8.373, 11.899], [10.381, 9.091, 12.688], [8.902, 1.745, 8.342], [5.339, 2.125, 10.645], [9.834, 4.478, 6.988], [4.101, 5.768, 10.582], [8.474, 4.405, 11.754], [10.358, 2.616, 10.431], [1.863, 9.152, 7.143], [10.144, 7.732, 7.924], [6.03, 9.548, 5.432], [9.42, 3.087, 6.183], [0.948, 4.583, 7.137], [9.185, 1.55, 6.742], [3.348, 5.159, 8.32], [4.887, 7.167, 10.424], [7.209, 9.273, 7.768], [2.166, 7.961, 6.029], [6.068, 2.336, 13.113], [10.146, 8.729, 9.236], [4.316, 3.947, 15.922], [1.078, 0.036, 7.504], [4.611, 9.432, 7.612], [5.838, 8.989, 8.566], [5.655, 7.423, 8.955], [8.342, 0.791, 21.927], [3.322, 2.188, 20.58], [1.64, 4.288, 25.645], [5.89, 2.5, 20.092], [8.304, 4.264, 21.638], [4.079, 0.779, 25.695], [7.345, 9.632, 21.602], [8.541, 2.593, 19.864], [1.676, 2.541, 23.688], [3.496, 2.511, 13.83], [1.639, 0.788, 25.641], [6.892, 7.782, 25.646], [0.952, 0.76, 21.891], [5.517, 4.282, 24.172], [0.269, 4.285, 24.169], [8.185, 6.031, 25.269], [0.464, 4.276, 22.139], [4.676, 0.743, 20.14], [2.814, 6.118, 16.037], [1.622, 6.01, 21.565], [0.265, 5.938, 20.109], [4.082, 4.281, 25.696], [5.517, 0.78, 24.173], [9.33, 0.784, 25.697], [6.431, 7.649, 18.706], [1.678, 9.533, 23.687], [2.049, 8.824, 17.148], [9.333, 4.283, 25.695], [3.845, 9.557, 18.762], [8.916, 7.557, 18.217], [9.648, 2.536, 23.879], [8.159, 5.904, 19.938], [5.761, 0.784, 21.997], [8.183, 9.531, 25.271], [9.653, 9.536, 23.882], [4.4, 2.531, 23.882], [7.499, 5.999, 17.954], [9.632, 10.018, 17.442], [6.927, 6.034, 23.686], [9.651, 6.033, 23.876], [0.49, 7.822, 22.01], [4.505, 4.03, 20.378], [5.732, 7.841, 21.931], [7.29, 2.425, 21.609], [8.182, 2.533, 25.272], [4.402, 9.53, 23.879], [6.928, 9.527, 23.688], [6.892, 4.285, 25.642], [1.641, 7.782, 25.639], [4.73, 7.962, 20.107], [1.678, 6.03, 23.683], [9.535, 7.581, 20.2], [5.672, 6.058, 16.842], [4.402, 6.031, 23.879], [0.266, 0.786, 24.172], [2.907, 7.448, 20.96], [9.188, 4.563, 18.227], [5.754, 4.222, 22.071], [1.768, 9.422, 21.538], [1.614, 2.675, 21.519], [9.333, 7.781, 25.692], [8.252, 7.681, 21.759], [0.269, 7.782, 24.167], [5.52, 7.78, 24.172], [2.933, 6.03, 25.268], [2.932, 2.532, 25.27], [4.082, 7.78, 25.696], [6.948, 5.985, 21.589], [2.933, 9.529, 25.27], [6.925, 2.531, 23.689], [6.889, 0.782, 25.642], [7.623, 9.222, 18.224], [0.563, 3.232, 19.862], [6.132, 9.758, 19.904], [0.78, 9.929, 18.003], [8.129, 6.113, 15.98], [5.99, 2.124, 15.592], [8.63, 9.437, 19.956], [4.898, 3.248, 14.339], [3.619, 9.883, 21.185], [3.599, 4.566, 18.573], [1.368, 0.967, 18.307], [3.745, 7.287, 18.173], [6.68, 3.809, 17.821], [4.001, 5.518, 17.079], [5.365, 5.907, 20.21], [10.314, 1.032, 14.554], [6.178, 2.156, 17.388], [7.277, 0.822, 17.763], [3.612, 8.714, 17.465], [0.749, 9.094, 19.664], [0.933, 0.175, 15.512], [9.774, 2.316, 15.477], [7.366, 5.183, 12.569], [1.261, 6.83, 12.408], [5.02, 4.96, 13.503], [7.671, 7.367, 15.262], [7.345, 8.531, 16.158], [4.462, 8.995, 16.312], [4.652, 1.624, 18.076], [2.926, 4.468, 21.505], [8.86, 7.765, 14.318], [9.465, 4.096, 19.896]]}, "structure_after_r2SCAN": {"cell_angstrom": [10.5, 10.5, 31.0], "elements": "O O O Si O Si Si Si O O O O O O Si O Si Si O O O O O O Si O Si O O Si Si Si O Si O O O Si Si O O O O O O O O Si O O O Si O Si O O O O O O Si O Si O Si O Si O Si O Si O O O O O O O Hf O O O O O O Hf Hf Hf O Hf O Hf O O Hf O O O O O O O O O O Hf O O Hf O O O O Hf O Hf Hf O O O O Hf O Hf O O Hf O O O Hf Hf O O Hf Hf Hf Hf O Hf Hf O O Hf O O Mo O O O Mo O O O O O Mo O Mo Mo O P O O O O O O P O O O O O Mo", "tags": "1010001111111110011110001100010101011111001110111010111000000010011100001121121121221222111112221212112112221122111122222121122111112122222122211111111111111111111111111111111", "positions_angstrom": [[3.943, 8.472, 10.545], [4.009, 0.845, 5.899], [0.521, 1.449, 12.888], [4.506, 9.771, 6.014], [3.148, 3.468, 6.366], [2.521, 4.906, 6.963], [2.967, 4.83, 9.839], [9.08, 2.981, 9.424], [7.415, 0.672, 11.524], [9.617, 5.457, 11.388], [9.161, 3.228, 12.69], [8.714, 10.318, 14.167], [1.472, 5.341, 10.149], [6.269, 6.957, 14.218], [5.912, 1.216, 11.924], [4.399, 2.02, 8.259], [7.486, 9.611, 6.205], [3.985, 1.95, 9.83], [4.827, -0.013, 12.216], [3.234, 0.555, 10.257], [7.73, 8.762, 12.223], [7.993, 0.663, 6.064], [10.472, 0.589, 6.449], [8.596, 8.468, 5.791], [7.556, 9.678, 10.887], [5.776, 6.971, 11.724], [9.773, 7.464, 6.347], [3.448, 8.718, 5.303], [9.188, 4.302, 8.476], [3.593, 9.863, 11.327], [3.411, 1.947, 6.962], [6.019, 5.954, 12.957], [0.634, 7.739, 5.458], [0.092, 2.768, 12.056], [2.069, 1.305, 7.62], [2.267, 9.36, 12.14], [0.606, 8.118, 10.382], [8.836, 8.896, 13.384], [0.739, 5.436, 11.592], [7.927, 3.538, 10.452], [2.666, 6.396, 6.255], [0.243, 10.16, 8.844], [8.736, 9.14, 9.934], [3.077, 3.253, 10.17], [1.101, 4.021, 12.323], [9.349, 5.873, 6.274], [6.184, 9.668, 10.001], [1.059, 8.291, 11.935], [10.335, 8.882, 12.807], [8.902, 1.745, 8.342], [5.354, 2.049, 10.658], [9.834, 4.478, 6.988], [4.037, 5.769, 10.574], [8.448, 4.359, 11.773], [10.329, 2.579, 10.431], [1.863, 9.152, 7.143], [10.144, 7.732, 7.924], [6.03, 9.548, 5.432], [9.42, 3.087, 6.183], [0.948, 4.583, 7.137], [9.185, 1.55, 6.742], [3.348, 5.159, 8.32], [4.862, 7.143, 10.401], [7.209, 9.273, 7.768], [2.166, 7.961, 6.029], [6.044, 2.255, 13.153], [10.142, 8.728, 9.246], [3.897, 3.755, 15.719], [1.078, 0.036, 7.504], [4.611, 9.432, 7.612], [5.838, 8.989, 8.566], [5.655, 7.423, 8.955], [7.837, 0.502, 21.908], [2.828, 1.878, 20.528], [1.133, 3.966, 25.62], [5.387, 2.191, 20.037], [7.826, 3.962, 21.609], [3.572, 0.456, 25.67], [6.848, 9.344, 21.587], [7.985, 2.294, 19.808], [1.168, 2.219, 23.663], [3.369, 2.389, 13.468], [1.132, 0.466, 25.616], [6.385, 7.46, 25.621], [0.486, 0.433, 21.85], [5.01, 3.96, 24.147], [-0.239, 3.962, 24.145], [7.678, 5.709, 25.245], [-0.018, 3.955, 22.118], [4.183, 0.44, 20.082], [2.301, 5.802, 16.018], [1.109, 5.691, 21.546], [-0.258, 5.612, 20.106], [3.575, 3.958, 25.671], [5.009, 0.458, 24.148], [8.822, 0.461, 25.672], [5.955, 7.374, 18.664], [1.17, 9.21, 23.662], [1.562, 8.502, 17.12], [8.825, 3.96, 25.67], [3.4, 9.249, 18.667], [8.44, 7.272, 18.217], [9.141, 2.213, 23.855], [7.629, 5.593, 19.904], [5.254, 0.48, 21.955], [7.676, 9.208, 25.246], [9.146, 9.214, 23.857], [3.893, 2.208, 23.857], [7.024, 5.727, 17.908], [9.236, 9.756, 17.436], [6.42, 5.711, 23.661], [9.144, 5.711, 23.851], [-0.017, 7.503, 21.988], [4.005, 3.723, 20.323], [5.214, 7.523, 21.895], [6.779, 2.131, 21.574], [7.675, 2.21, 25.247], [3.894, 9.207, 23.854], [6.421, 9.205, 23.664], [6.384, 3.962, 25.617], [1.134, 7.459, 25.614], [4.217, 7.662, 20.074], [1.17, 5.707, 23.658], [9.03, 7.257, 20.198], [5.213, 5.818, 16.753], [3.895, 5.708, 23.854], [-0.242, 0.464, 24.147], [2.395, 7.132, 20.922], [8.694, 4.279, 18.2], [5.249, 3.9, 22.024], [1.292, 9.092, 21.533], [1.113, 2.357, 21.474], [8.826, 7.459, 25.667], [7.732, 7.361, 21.744], [-0.239, 7.46, 24.142], [5.013, 7.458, 24.147], [2.425, 5.708, 25.243], [2.424, 2.21, 25.246], [3.574, 7.458, 25.671], [6.426, 5.686, 21.557], [2.426, 9.207, 25.245], [6.418, 2.209, 23.664], [6.381, 0.459, 25.617], [7.165, 8.96, 18.236], [0.021, 2.892, 19.847], [5.662, 9.478, 19.871], [0.356, 9.623, 18.043], [7.752, 5.944, 15.965], [5.537, 1.876, 15.549], [8.164, 9.14, 19.972], [4.674, 3.109, 14.214], [3.138, 9.543, 21.102], [3.172, 4.231, 18.462], [0.984, 0.644, 18.372], [3.264, 6.963, 18.135], [6.158, 3.551, 17.774], [3.55, 5.231, 17.0], [4.85, 5.607, 20.173], [10.195, 0.923, 14.531], [5.698, 1.878, 17.35], [6.792, 0.534, 17.721], [3.13, 8.379, 17.402], [0.271, 8.763, 19.675], [0.779, 0.058, 15.507], [9.68, 2.223, 15.445], [7.33, 5.11, 12.599], [1.304, 6.741, 12.383], [4.926, 4.82, 13.395], [7.395, 7.235, 15.264], [6.998, 8.378, 16.152], [3.941, 8.6, 16.212], [4.164, 1.337, 18.0], [2.416, 4.161, 21.421], [8.647, 7.644, 14.4], [8.935, 3.784, 19.873]]}, "run_times": ["melt and quench of 2 cells with the learned potential PET-MAD, 64 runs (175 atoms): 2,249 to 5,786 s each on 4 vCPUs (AMD EPYC, Intel Xeon).", "r²SCAN relaxation, 127 runs (175 atoms): 171 to 1,363 s each on 16 vCPUs (AMD EPYC, Intel Xeon).", "HSE06 single point, 3 runs (175 atoms): 626 to 751 s each on 16 vCPUs (AMD EPYC).", "r²SCAN relaxation (175 atoms): 1,046 s on 16 vCPUs (Intel Xeon)."]}